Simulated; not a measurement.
{"formula": "CuAu3Al", "space_group": "Cmcm", "property": "relaxed structure and formation energy", "method": {"name": "r²SCAN", "program": "our DFT code", "known_error": "On alloys and other crystals with few anions or none in our tests, it missed measured formation enthalpies by 0.05 eV per atom and volumes by 1.5% on average. Its competing phases and elements may have used any of our builds. Put on one zero, their energies agreed within 0.13 meV per atom in nine of ten, but about one magnetic run in fifty ended in another state."}, "notes": ["The values with spin–orbit coupling rest on a further run, with no atom moved. All the others leave it out. In our tests on six compounds, our DFT code and VASP differed by 0.01 eV per atom on average in the coupling's effect on the formation energy.", "The hull is built from a list of measured and predicted phases of these elements, in the same method. Most of those were relaxed by a learned potential and then loosely by DFT, which in a few left the potential's cell as it was.", "In our tests the cohesive energies of 22 transition metals missed by 0.4 eV per atom on average, and a compound carries its elements' errors in proportion.", "The states at the Fermi level are averaged over about 0.1 eV.", "A label such as Au1 counts that element's sites, in the structure's order.", "The formation energy is relative to fcc Cu, fcc Au and fcc Al."], "structure": {"cell": {"a": 4.204, "b": 17.743, "c": 4.19}, "sites": [["Cu", "4c", 0, 0.153, 0.25], ["Au", "4c", 0, 0.5605, 0.25], ["Au", "4c", 0, 0.7504, 0.25], ["Au", "4c", 0, 0.9406, 0.25], ["Al", "4c", 0, 0.3471, 0.25]], "relaxed_in": "r²SCAN", "before_relaxation": {"source": "a calculated one from the Alexandria database", "space_group": "C2/c", "cell": {"a": 4.65, "b": 15.03, "c": 4.65, "beta": 95}, "sites": [["Cu", "4e", 0, 0.1518, 0.25], ["Au", "4e", 0, 0.5591, 0.25], ["Au", "4e", 0, 0.7495, 0.25], ["Au", "4e", 0, 0.9405, 0.25], ["Al", "4e", 0, 0.3487, 0.25]]}}, "values": {"formation_energy_eV_per_atom": -0.225, "energy_above_hull_meV_per_atom": 0, "cohesive_energy_eV_per_atom": 3.78, "band_gap_eV": 0.0, "states_at_fermi_level_per_eV_per_atom": 0.26, "unenhanced_sommerfeld_coefficient_mJ_per_K2_per_mol_of_atoms": 0.62, "density_g_per_cm3": 14.48, "volume_Å3_per_atom": 15.63, "magnetic_order": "none", "formation_energy_with_spin_orbit_eV_per_atom": -0.237, "band_gap_with_spin_orbit_eV": 0.0, "states_at_fermi_level_with_spin_orbit_per_eV_per_atom": 0.27, "dimensions_of_bonding": 3, "is_polar": false, "nearest_neighbours_Å": {"Au–Al": 2.66, "Cu–Au": 2.67}, "neighbours": {"Cu": "8 Au (4 at 2.67, 2 at 2.71 and 2 at 2.72 Å) and 4 Al at 2.97 Å [cuboctahedron]", "Au1": "2 Al at 2.66 Å, 2 Cu at 2.67 Å and 8 Au (4 at 2.97, 2 at 2.99 and 2 at 3.00 Å)", "Au2": "4 Cu (2 at 2.71 and 2 at 2.72 Å), 4 Al (2 at 2.71 and 2 at 2.72 Å) and 4 Au at 2.97 Å", "Au3": "2 Cu at 2.67 Å, 2 Al at 2.68 Å and 8 Au (6 at 2.97 and 2 at 2.99 Å)", "Al": "8 Au at 2.66 to 2.72 Å and 4 Cu at 2.97 Å [cuboctahedron]"}, "lowest_mixture_of_other_formulas": [{"formula": "CuAu4Al2", "space_group": "R-3m", "share_of_atoms": 0.5, "formation_energy_eV_per_atom": -0.293, "structure_is_from": "Alexandria"}, {"formula": "Cu2Au6Al", "space_group": "Fmmm", "share_of_atoms": 0.386, "formation_energy_eV_per_atom": -0.151, "structure_is_by_analogy": true}, {"formula": "Cu3Au4Al", "space_group": "I4/mmm", "share_of_atoms": 0.114, "formation_energy_eV_per_atom": -0.16, "structure_is_from": "Alexandria"}], "energy_above_that_mixture_meV_per_atom": -2}, "notes_on_the_results": {"notes": ["DFT reaches this structure both by itself and after a learned potential has taken the relaxation's first steps. No distortion of lower symmetry was looked for, except any that an order of spins or orbitals brings, so the crystal may be unstable against one.", "The crystal's relaxation began in space group C2/c with 10 atoms in the primitive cell, and ended within 0.03 Å of the higher symmetry of space group Cmcm.", "No other structure of this formula was found to lie lower.", "No lower state came from starting with parallel or opposed spins."]}, "run_times": {"relaxation_and_ground_state": ["The learned potential PET-MAD, first guess at the structure, which DFT may not use (10 atoms): 11 s on 4 vCPUs (Intel Xeon).", "Our DFT code, r²SCAN single point, 14 runs: from 8 s (10 atoms, 60 k-points, spin-polarised) to 3.0 min (20 atoms, 98 k-points, spin-polarised, light settings) on 4 vCPUs, summing to 11 min.", "Our DFT code, r²SCAN relaxation, 7 runs (10 atoms): from 17 s (100 k-points, 4 steps) to 2.9 min (280 k-points, 6 steps) on 4 vCPUs, summing to 6.4 min.", "Our DFT code, r²SCAN single point with band energies (10 atoms, 320 k-points, bands at 254 k-points): 39 s on 4 vCPUs (Intel Xeon Platinum 8259CL).", "Our DFT code, r²SCAN single point with density of states (10 atoms, 189 k-points, 1,512-point k-mesh for the density of states): 14 s on 4 vCPUs (AMD EPYC 9R45).", "Our DFT code, r²SCAN+SOC single point with density of states (10 atoms, 189 k-points, 1,512-point k-mesh for the density of states): 26 s on 16 vCPUs (AMD EPYC).", "Together these used 80 vCPU-minutes."]}}